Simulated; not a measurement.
{"formula": "BaMg2In", "space_group": "P4/nmm", "property": "electric field gradients and quadrupole couplings", "method": {"name": "r²SCAN", "program": "dft", "known_error": "In our tests on 74 crystals, 83 quadrupole couplings of various elements lay typically 10% from the measured ones, and within 25% four times in five, though small ones can be far off."}, "notes": ["The gradients are for atoms at rest. Vzz is the tensor's principal value of largest size. A coupling is the size of eQVzz/h, for the isotope's tabulated quadrupole moment Q (Stone, IAEA, INDC(NDS)-0833, 2021). A site's number counts its element's sites in the structure's order.", "Spin–orbit coupling is left out, which can move the gradients at and beside In. In our tests it moved some heavy elements' by next to nothing, and Bi's in Bi₂Se₃ by over half."], "caution": "Some of these results are doubtful; see the notes after them.", "values": {"sites": {"Ba": {"Vzz_1e21_V_per_m2": 6.7, "asymmetry": 0.0, "isotope": "137Ba", "quadrupole_coupling_size_MHz": 38.2, "highest_NQR_line_MHz": 19.1}, "Mg1": {"Vzz_1e21_V_per_m2": -0.31, "asymmetry": 0.0, "isotope": "25Mg", "quadrupole_coupling_size_MHz": 1.49, "highest_NQR_line_MHz": 0.447}, "Mg2": {"Vzz_1e21_V_per_m2": -1.01, "asymmetry": 0.0, "isotope": "25Mg", "quadrupole_coupling_size_MHz": 4.88, "highest_NQR_line_MHz": 1.46}, "In": {"Vzz_1e21_V_per_m2": 1.88, "asymmetry": 0.0, "Vzz_axis": "along c (towards a neighbouring Mg)", "isotope": "115In", "quadrupole_coupling_size_MHz": 35.1, "highest_NQR_line_MHz": 5.85}}}, "structure": {"origin_choice": 2, "cell": {"a": 4.807, "c": 11.394}, "sites": [["Ba", "2c", 0.25, 0.25, 0.2582], ["Mg", "2a", 0.75, 0.25, 0], ["Mg", "2c", 0.25, 0.25, 0.5778], ["In", "2c", 0.25, 0.25, 0.846]], "relaxed_in": "r²SCAN", "starting_structure": "a calculated one from the Alexandria database"}, "ground_state": {"method": "r²SCAN", "program": "dft", "energy_above_hull_meV_per_atom": 94, "magnetic_order": "none"}, "notes_on_the_results": {"notes": ["At In, a coarser mesh of k-points changes the gradient by 8%.", "By Löwdin's projections, In's p orbital along the axis of Vzz holds 1.12 electrons, and the two across it 1.04 each on average. These counts move charge from anions to cations, so they compare only between sites with like neighbours, and to about 0.03 electron. In our tests an imbalance of under 0.2 electron followed the gradient poorly.", "At Ba, Mg1 and Mg2, a coarser mesh of k-points may change the gradient by up to a quarter, or by 0.04 × 10²¹ V/m² where it is small.", "The remaining notes are on the crystal's structure and ground state.", "Another structure of this formula, one from Alexandria in space group Cmcm, lies 36 meV per atom below the crystal."]}, "run_times": {"this_property": ["r²SCAN single point with electric field gradients (8 atoms, 1,440 k-points): 17 s on 16 vCPUs (Intel Xeon).", "r²SCAN single point with electric field gradients (8 atoms, 726 k-points): 34 s on 4 vCPUs (Intel Xeon).", "r²SCAN single point (8 atoms, 300 k-points): 31 s on 4 vCPUs (Intel Xeon).", "Together these used 8.9 vCPU-minutes."]}}